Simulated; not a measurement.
{"formula": "HfRu", "space_group": "Pm-3m", "property": "relaxed structure and ground state", "method": {"name": "rev-vdW-DF2", "program": "VASP 6.6.1", "in_general": "The crystal is relaxed with density functional theory in VASP, a plane-wave PAW code, using rev-vdW-DF2, a nonlocal van der Waals functional, with spin. DFT starts from a learned potential's guess (PET-MAD or PET-OMat) where that lies near the starting structure, and from the starting structure too where the guess goes far. A few collinear magnetic orders are tried wherever a moment survives, and the relaxation keeps the starting symmetry unless such an order lowers it. All this is at 0 K, for perfectly ordered crystals, without zero-point energy, spin–orbit coupling or a Hubbard U. VASP gives the energies, forces and stresses, and our own optimiser moves the atoms and the cell, with the stress corrected for the finite cutoff."}, "values": {"volume_Å3_per_atom": 16.75, "density_g_per_cm3": 13.86, "formation_energy_eV_per_atom": -0.792, "band_gap_eV": 0.0, "magnetic_order": "none"}, "structure": {"cell": {"a": 3.224}, "sites": [["Hf", "1a", 0, 0, 0], ["Ru", "1b", 0.5, 0.5, 0.5]], "relaxed_in": "rev-vdW-DF2", "starting_structure": "a measured one from the Crystallography Open Database", "before_relaxation": {"space_group": "Pm-3m", "cell": {"a": 3.233}, "sites": [["Hf", "1a", 0, 0, 0], ["Ru", "1b", 0.5, 0.5, 0.5]]}}, "measured": ["Measured at an unlisted temperature: a = 3.233 Å (Moscow university chemistry bulletin 27, 96, 1972; COD 1538250). The relaxed volume is 0.8% smaller."], "notes_on_the_results": {"notes": ["Relaxed HfRu: space group Pm-3m, 2 atoms in the primitive cell, 16.75 Å³ per atom, 13.86 g/cm³", "Neighbours: Hf has 8 Ru at 2.79 Å and 6 Hf at 3.22 Å. Ru has 8 Hf at 2.79 Å and 6 Ru at 3.22 Å.", "Formation energy: −0.792 eV per atom, from hcp Hf (space group P6_3/mmc) and hcp Ru (space group P6_3/mmc).", "Magnetism: no moments. No lower state came from starting with parallel spins.", "Band gap (rev-vdW-DF2): none, so it is a metal. Its electrons could fill whole bands, but these overlap the next by at least 1.66 eV. The density of states at the Fermi level, averaged over about 0.1 eV, is 0.21 per eV per atom."]}, "run_times": {"this_calculation": ["VASP, rev-vdW-DF2 single point, 3 runs (2 atoms, light settings): from 9 s (1,372 k-points) to 16 s (1,372 k-points, spin-polarised) on 16 vCPUs, summing to 39 s.", "The learned potential PET-OMat, finite-difference Hessian to precondition DFT's relaxation, 2 runs (2 atoms): 8 to 9 s each on 4 vCPUs (Intel Xeon).", "VASP, rev-vdW-DF2 relaxation, 2 runs (2 atoms, 3 steps): 25 s (3,456 k-points) and 32 s (1,372 k-points) on 16 vCPUs.", "VASP, rev-vdW-DF2 single point with band energies (2 atoms, 1,372 k-points, bands at 140 k-points): 21 s on 16 vCPUs (Intel Xeon).", "Together these used 32 vCPU-minutes."]}}